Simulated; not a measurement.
{"material": "amorphous SiO₂/largely crystalline HfO₂ with an oxide layer of 75% Ca and 25% W", "family": "dipole layers between amorphous silica and largely crystalline hafnia", "design": {"dopant": "W", "codopant": "Ca", "share": 75}, "added_cations_1e14_per_cm2": {"Ca": 5.44, "W": 1.81}, "method": "Learned potentials made this structure. NEP89 quenched the two films, and PET-MAD relaxed them, and then, with every mass set to 25 u, melted the middle of the stack at 5000 K, held it at 3200 K for 4.5 ps, cooled it to 1400 K in 9 ps and then to 100 K, and relaxed it. r²SCAN at 500 eV (PAW, Γ point, dipole correction) then relaxed it for up to 12 steps, towards 0.12 eV/Å. Atoms tagged 0 stayed where the potentials put them, and those tagged 2 moved as one body. The undoped stacks' and crystalline oxides' values were calculated beforehand in the DFT code, with the same PAW files. A threshold shift is the vacuum step of a blank, which is the same stack with a layer of HfO₂, less this stack's.", "check_against_measurements": "This method missed its check: for six elements, differences between mean shifts were 0.32 V off, where 0.25 was allowed and predicting no change gives 0.44. That supports a large change's direction, and not its size. The other quantities are unchecked. No measured shift was compared for Ca. No measured shift was compared for W.", "limits": "There is no silicon channel, gate metal or fixed charge, and the layer was put at the interface by hand. The potentials have no explicit long-range electrostatics. PET-MAD's energies favour large dipoles more than r²SCAN's do, so it probably exaggerates differences between layers. The slab's free faces can set its gap. The melt's height is fixed by an assumed volume for each oxide, which the added thickness mostly repeats.", "note": "This is one small glass. Its step scatters from glass to glass by 0.6 to 1.2 V, depending on the layer, so only the mean of many is a prediction. A state's shares are as the DFT code divides it among the atoms, and another division would give other shares.", "zero_of_the_shifts": "The blank only adds HfO₂ to HfO₂, which should shift nothing, yet its vacuum step lies 0.26 ± 0.05 V from that of the stack with no layer, for an unknown cause. So the zero of these shifts is unsure by about that much, and those from the blank were mostly more negative than the measured ones.", "threshold_shift_of_all_cells_V": {"mean": -0.67, "standard_error": 0.084, "cells": 128, "mean_from_the_stack_with_no_layer": -0.406}, "r2SCAN": {"vacuum_step_hafnia_less_silica_eV": -0.726, "slab_gap_eV": 3.644, "highest_filled_state_shares": {"O": 0.93, "Si": 0.0, "Hf": 0.06, "Ca": 0.0, "W": 0.0}, "lowest_empty_state_shares": {"O": 0.4, "Si": 0.0, "Hf": 0.09, "Ca": 0.01, "W": 0.5}, "threshold_shift_V": -0.901, "largest_force_left_eV_per_angstrom": 0.34, "dopants": {"Ca": {"effective_coordination_number": 4.62, "oxygen_bond_angstrom": 2.336, "share_of_its_oxygens_on_Si": 0.58, "share_of_its_oxygens_on_Hf": 0.35}, "W": {"effective_coordination_number": 4.1, "oxygen_bond_angstrom": 1.807, "share_of_its_oxygens_on_Si": 0.22, "share_of_its_oxygens_on_Hf": 0.44}}, "Si_O_Si_bridges": 41, "oxygens_on_one_Si": 13, "O_O_bonds": 0}, "structure_from_the_learned_potentials": {"cell_angstrom": [10.5, 10.5, 29.0], "elements": "O O O Si O Si Si Si O O O O O O Si O Si Si O O O O O O Si O Si O O Si Si Si O Si O O O Si Si O O O O O O O O Si O O O Si O Si O O O O O O Si O Si O Si O Si O Si O Si O O O O O O O Hf O O O O O O Hf Hf Hf O Hf O Hf O O Hf O O O O O O O O O O Hf O O Hf O O O O Hf O Hf Hf O O O O Hf O Hf O O Hf O O O Hf Hf O O Hf Hf Hf Hf O Hf Hf O O Hf Ca Ca W Ca W O O O Ca O Ca O O O Ca O O O O O", "tags": "10100011111111100111100011000101010111110011101110101110000000100111000011211211212212221111122212121121122211221111222221211221111121222221222111111111111111111111", "positions_angstrom": [[5.206, 7.49, 11.38], [4.009, 0.845, 5.663], [1.088, 0.446, 10.98], [4.506, 9.771, 5.778], [3.148, 3.468, 6.131], [2.521, 4.906, 6.727], [3.43, 5.014, 9.682], [9.187, 2.966, 9.151], [6.727, 1.991, 12.451], [9.828, 5.337, 11.379], [7.964, 5.305, 15.415], [1.653, 7.664, 12.476], [2.434, 6.075, 10.489], [7.331, 9.595, 12.059], [7.237, 2.026, 15.979], [4.399, 2.02, 8.023], [7.486, 9.611, 5.97], [4.179, 2.184, 9.629], [5.586, 2.168, 15.784], [3.62, 0.862, 10.402], [7.871, 0.964, 10.28], [7.993, 0.663, 5.828], [10.472, 0.589, 6.213], [8.596, 8.468, 5.555], [7.013, 2.164, 10.927], [7.334, 6.069, 10.501], [9.773, 7.464, 6.111], [3.448, 8.718, 5.067], [9.188, 4.302, 8.241], [2.571, 10.339, 11.069], [3.411, 1.947, 6.726], [8.302, 5.059, 11.303], [0.634, 7.739, 5.222], [0.322, 1.841, 11.338], [2.069, 1.305, 7.384], [2.761, 8.874, 10.373], [2.769, 9.996, 12.678], [7.53, 9.874, 10.5], [1.862, 7.586, 10.823], [9.62, 1.704, 12.304], [2.666, 6.396, 6.019], [0.243, 10.16, 8.608], [8.694, 9.0, 9.766], [3.179, 3.431, 10.007], [1.455, 2.764, 12.127], [9.349, 5.873, 6.038], [6.071, 9.753, 9.739], [1.776, 8.967, 13.612], [0.463, 7.83, 10.084], [8.902, 1.745, 8.107], [5.658, 2.508, 10.145], [9.834, 4.478, 6.752], [4.953, 5.267, 10.084], [8.524, 4.3, 14.221], [0.034, 2.628, 9.939], [1.863, 9.152, 6.907], [10.144, 7.732, 7.688], [6.03, 9.548, 5.197], [9.42, 3.087, 5.947], [0.948, 4.583, 6.901], [9.185, 1.55, 6.506], [3.348, 5.159, 8.084], [5.811, 6.652, 10.198], [7.209, 9.273, 7.532], [2.166, 7.961, 5.793], [7.342, 3.046, 17.253], [10.103, 8.698, 9.024], [8.059, 3.453, 10.395], [1.078, 0.036, 7.269], [4.611, 9.432, 7.376], [5.838, 8.989, 8.33], [5.655, 7.423, 8.719], [7.816, 2.87, 14.649], [1.048, 5.519, 19.392], [1.755, 4.321, 23.88], [4.548, 2.377, 18.491], [0.454, 0.643, 20.312], [4.194, 0.812, 23.93], [10.429, 1.81, 18.731], [2.848, 4.26, 13.918], [1.79, 2.574, 21.924], [7.687, 4.684, 12.809], [1.754, 0.821, 23.877], [7.007, 7.815, 23.881], [3.118, 3.684, 16.717], [5.632, 4.315, 22.407], [0.383, 4.317, 22.405], [8.3, 6.064, 23.505], [10.106, 3.479, 17.564], [8.532, 4.766, 17.363], [0.815, 0.432, 17.689], [2.907, 6.126, 20.069], [6.209, 5.417, 17.781], [4.197, 4.314, 23.931], [5.631, 0.813, 22.408], [9.444, 0.816, 23.933], [8.523, 8.332, 19.361], [1.792, 9.565, 21.923], [3.126, 0.45, 19.96], [9.447, 4.316, 23.931], [4.004, 1.88, 13.269], [0.511, 8.045, 20.358], [9.763, 2.568, 22.115], [3.94, 4.43, 20.317], [0.894, 8.292, 17.8], [8.298, 9.563, 23.506], [9.768, 9.569, 22.117], [4.515, 2.563, 22.118], [7.574, 10.134, 19.819], [3.101, 6.122, 18.077], [7.042, 6.066, 21.922], [9.766, 6.066, 22.112], [3.074, 8.15, 20.051], [3.345, 2.508, 20.049], [5.576, 7.715, 20.257], [2.73, 7.705, 16.693], [8.297, 2.566, 23.508], [4.516, 9.562, 22.115], [7.043, 9.56, 21.924], [7.006, 4.318, 23.878], [1.756, 7.814, 23.874], [4.566, 9.493, 19.531], [1.792, 6.062, 21.919], [10.129, 6.982, 18.923], [2.762, 8.592, 14.84], [4.517, 6.063, 22.115], [0.38, 0.819, 22.408], [5.789, 0.513, 20.32], [1.754, 2.847, 18.957], [8.419, 5.776, 19.12], [1.581, 9.585, 19.493], [1.522, 4.819, 17.344], [9.448, 7.814, 23.927], [10.158, 5.958, 17.178], [0.383, 7.815, 22.403], [5.635, 7.813, 22.408], [3.047, 6.063, 23.503], [3.046, 2.565, 23.506], [4.196, 7.813, 23.931], [6.89, 7.175, 18.818], [3.048, 9.562, 23.505], [7.04, 2.564, 21.925], [7.003, 0.814, 23.878], [5.081, 3.748, 17.125], [0.92, 5.388, 12.949], [8.302, 0.597, 13.471], [6.214, 6.615, 15.746], [5.583, 3.458, 13.656], [2.456, 2.572, 13.671], [8.604, 1.02, 18.981], [0.356, 9.458, 14.157], [6.394, 7.463, 14.233], [5.313, 8.922, 12.85], [1.834, 6.144, 15.885], [9.995, 9.726, 16.248], [8.025, 0.635, 15.844], [6.33, 9.292, 18.468], [3.322, 9.495, 17.863], [2.945, 1.254, 17.032], [10.085, 4.285, 14.215], [1.806, 1.704, 15.072], [5.374, 4.997, 15.342], [7.521, 7.395, 16.843], [4.809, 7.487, 16.444]]}, "structure_after_r2SCAN": {"cell_angstrom": [10.5, 10.5, 29.0], "elements": "O O O Si O Si Si Si O O O O O O Si O Si Si O O O O O O Si O Si O O Si Si Si O Si O O O Si Si O O O O O O O O Si O O O Si O Si O O O O O O Si O Si O Si O Si O Si O Si O O O O O O O Hf O O O O O O Hf Hf Hf O Hf O Hf O O Hf O O O O O O O O O O Hf O O Hf O O O O Hf O Hf Hf O O O O Hf O Hf O O Hf O O O Hf Hf O O Hf Hf Hf Hf O Hf Hf O O Hf Ca Ca W Ca W O O O Ca O Ca O O O Ca O O O O O", "tags": "10100011111111100111100011000101010111110011101110101110000000100111000011211211212212221111122212121121122211221111222221211221111121222221222111111111111111111111", "positions_angstrom": [[5.325, 7.437, 11.407], [4.009, 0.845, 5.663], [1.357, 0.412, 10.858], [4.506, 9.771, 5.778], [3.148, 3.468, 6.131], [2.521, 4.906, 6.727], [3.523, 5.036, 9.662], [9.28, 2.952, 9.145], [6.775, 2.12, 12.414], [9.996, 5.359, 11.045], [8.679, 5.402, 15.276], [1.935, 7.733, 12.382], [2.54, 6.124, 10.44], [7.356, 9.657, 12.073], [7.797, 2.181, 15.928], [4.399, 2.02, 8.023], [7.486, 9.611, 5.97], [4.303, 2.254, 9.616], [6.146, 2.3, 15.802], [3.886, 0.923, 10.417], [7.886, 0.971, 10.275], [7.993, 0.663, 5.828], [10.472, 0.589, 6.213], [8.596, 8.468, 5.555], [7.083, 2.219, 10.886], [7.427, 6.065, 10.412], [9.773, 7.464, 6.111], [3.448, 8.718, 5.067], [9.188, 4.302, 8.241], [2.85, 10.353, 10.987], [3.411, 1.947, 6.726], [8.468, 5.098, 11.17], [0.634, 7.739, 5.222], [0.524, 1.743, 11.276], [2.069, 1.305, 7.384], [2.98, 8.915, 10.21], [3.15, 9.999, 12.553], [7.558, 9.884, 10.511], [2.058, 7.686, 10.721], [9.82, 1.461, 12.206], [2.666, 6.396, 6.019], [0.243, 10.16, 8.608], [8.738, 8.982, 9.81], [3.273, 3.465, 10.029], [1.648, 2.638, 12.109], [9.349, 5.873, 6.038], [6.112, 9.741, 9.733], [2.319, 8.936, 13.556], [0.616, 7.908, 10.059], [8.902, 1.745, 8.107], [5.798, 2.637, 10.031], [9.834, 4.478, 6.752], [5.046, 5.272, 10.032], [8.968, 4.339, 14.036], [0.142, 2.575, 9.905], [1.863, 9.152, 6.907], [10.144, 7.732, 7.688], [6.03, 9.548, 5.197], [9.42, 3.087, 5.947], [0.948, 4.583, 6.901], [9.185, 1.55, 6.506], [3.348, 5.159, 8.084], [5.9, 6.65, 10.181], [7.209, 9.273, 7.532], [2.166, 7.961, 5.793], [8.019, 3.27, 17.124], [10.137, 8.696, 9.036], [8.194, 3.451, 10.392], [1.078, 0.036, 7.269], [4.611, 9.432, 7.376], [5.838, 8.989, 8.33], [5.655, 7.423, 8.719], [8.247, 2.946, 14.509], [1.902, 5.707, 19.26], [2.667, 4.563, 23.714], [5.34, 2.564, 18.38], [1.328, 0.877, 20.158], [5.106, 1.054, 23.764], [11.293, 1.974, 18.565], [3.051, 4.467, 13.666], [2.702, 2.816, 21.758], [8.015, 4.772, 12.727], [2.666, 1.063, 23.711], [7.918, 8.057, 23.715], [3.899, 3.843, 16.531], [6.543, 4.557, 22.241], [1.295, 4.56, 22.239], [9.211, 6.306, 23.339], [10.856, 3.671, 17.491], [9.313, 4.953, 17.235], [1.659, 0.56, 17.572], [3.779, 6.351, 19.902], [7.009, 5.683, 17.666], [5.108, 4.556, 23.765], [6.543, 1.055, 22.242], [10.356, 1.059, 23.767], [9.419, 8.576, 19.087], [2.704, 9.808, 21.757], [3.984, 0.664, 19.813], [10.359, 4.558, 23.765], [4.04, 1.928, 13.714], [1.389, 8.257, 20.192], [10.674, 2.811, 21.949], [4.795, 4.644, 20.128], [1.753, 8.429, 17.653], [9.21, 9.806, 23.34], [10.68, 9.811, 21.951], [5.426, 2.806, 21.952], [8.429, 10.338, 19.631], [3.978, 6.265, 17.909], [7.953, 6.308, 21.756], [10.678, 6.308, 21.946], [3.977, 8.361, 19.864], [4.148, 2.712, 19.92], [6.503, 7.994, 20.098], [3.497, 7.828, 16.536], [9.208, 2.808, 23.342], [5.428, 9.805, 21.949], [7.954, 9.802, 21.758], [7.918, 4.56, 23.712], [2.668, 8.057, 23.708], [5.426, 9.738, 19.332], [2.704, 6.305, 21.753], [10.982, 7.167, 18.781], [3.546, 8.531, 14.545], [5.428, 6.306, 21.949], [1.292, 1.062, 22.242], [6.679, 0.74, 20.14], [2.59, 3.066, 18.765], [9.239, 6.0, 18.973], [2.446, 9.794, 19.305], [2.302, 4.934, 17.246], [10.36, 8.056, 23.761], [10.939, 6.12, 17.041], [1.295, 8.057, 22.237], [6.546, 8.055, 22.242], [3.959, 6.305, 23.337], [3.958, 2.807, 23.34], [5.108, 8.055, 23.765], [7.75, 7.42, 18.624], [3.959, 9.804, 23.339], [7.952, 2.806, 21.759], [7.915, 1.057, 23.712], [5.814, 4.022, 17.115], [1.179, 5.425, 12.472], [8.328, 0.692, 13.43], [6.997, 6.758, 15.587], [5.729, 3.526, 13.753], [2.503, 2.792, 13.765], [9.473, 1.152, 18.705], [1.045, 9.455, 14.334], [7.157, 7.482, 14.014], [5.492, 8.752, 13.019], [2.605, 6.268, 15.814], [10.549, 9.93, 16.259], [8.548, 0.774, 15.791], [7.184, 9.518, 18.264], [4.147, 9.712, 17.689], [3.783, 1.49, 16.779], [10.526, 4.228, 13.832], [1.84, 2.257, 15.306], [6.089, 5.141, 15.286], [8.33, 7.582, 16.619], [5.591, 7.694, 16.215]]}, "run_times": ["melt and quench of 2 cells with the learned potential PET-MAD, 64 runs (164 atoms): 2,000 to 4,723 s each on 4 vCPUs (AMD EPYC, Intel Xeon).", "r²SCAN relaxation, 128 runs (164 atoms): 108 to 701 s each on 16 vCPUs (AMD EPYC, Intel Xeon).", "HSE06 single point, 4 runs (164 atoms): 412 to 460 s each on 16 vCPUs (AMD EPYC)."]}